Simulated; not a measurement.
{"formula": "Zr5CuBi3", "space_group": "P6_3/mcm", "property": "optical response and colour of a metal", "method": {"name": "r²SCAN", "program": "dft", "known_error": "In our tests on 21 metals, its reflectance near 633 nm missed the measured one by 4 percentage points in the median, but by 19 to 28 in copper, TiN and AuAl₂, and in an earlier test by 38 in VN."}, "notes": ["The spectrum is that of independent particles, without local fields or spin–orbit coupling. The free electrons' damping isn't calculated, but taken as 0.1 eV. The transitions between bands are smeared by 0.1 eV, and their lifetimes, which would smooth peaks and dips, are left out.", "A reflectance is a flat surface's at normal incidence, and the colour is that of its mirror reflection in daylight. They and ε are means over polarisations. The film is free-standing and has that mean ε, and the sunlight is AM1.5G. The sphere is far smaller than the wavelength, and a value for a range is a mean over photon energy.", "The lowest plasmon is taken as the first energy at which ε₁ rises through zero with an ε₂ under 2, or under 5 if that zero is sharp. The strongest peak of energy loss can lie far higher. Over 8 eV ε₁ often grazes zero, so the plasmon can be many eV wide, and another zero could have counted. Its energy hasn't been tested against measurement."], "values": {"unscreened_plasma_energy_of_free_electrons_eV": 2.82, "least_unscreened_plasma_energy_over_polarisations_eV": 2.11, "polarisation_of_plasmon_and_onset": "along c", "lowest_plasmon_eV": 16.92, "interband_onset_eV": null, "reflectance_percent": {"450 nm": 45, "550 nm": 50, "633 nm": 50, "650 nm": 51}, "permittivity_at_633_nm": {"ε1": 4.2, "ε2": 19}, "interband_ε2": {"0.5 eV": 65, "0.75 eV": 39, "1 eV": 31, "1.25 eV": 24, "1.5 eV": 22, "2 eV": 19, "3 eV": 14, "5 eV": 13}, "colour_CIELAB": {"L*": 75, "a*": 1, "b*": 5, "C*": 5}, "sunlight_absorbed_by_an_opaque_piece_percent": 47, "daylight_through_a_10_nm_film_percent": 26, "width_of_hyperbolic_range_eV": 0.0, "absorption_of_a_small_sphere_in_water_um2_per_um3": {"400 to 700 nm": 14, "700 to 1350 nm": 5.4}, "mean_interband_ε2_from_800_to_2500_nm": 33}, "structure": {"cell": {"a": 8.778, "c": 5.907}, "sites": [["Zr", "4d", "1/3", "2/3", 0], ["Zr", "6g", 0.2582, 0, 0.25], ["Cu", "2b", 0, 0, 0], ["Bi", "6g", 0.6137, 0, 0.25]], "relaxed_in": "r²SCAN", "starting_structure": "a measured one from the Crystallography Open Database"}, "ground_state": {"method": "r²SCAN", "program": "dft", "energy_above_hull_meV_per_atom": 0, "magnetic_order": "none"}, "notes_on_the_results": {"notes": ["The free electrons' plasma energy is 2.82 eV (2.1 across c and 3.9 along c). The plasmon is given for light polarised along c, where the crystal conducts best. That polarisation's ε₁ first rises through zero at 1.28 eV, but with an ε₂ of 28 that is too damped to count as a plasmon. The lowest zero that is sharp, or has little loss, is the plasmon at 16.92 eV.", "For light polarised along c, the ε₂ of the transitions between bands is already over 1 at 0.3 eV, the lowest energy that is looked at, so no onset is given. A clear window, in which it stays under 1 just above the plasmon, is looked for only where the plasmon lies under 5 eV.", "The absorption of a small sphere of it in water has no strong, clear peak between 0.5 and 5 eV, but rises to 39 μm² per μm³ by 5 eV. The sphere's plasmon needs ε₁ near −3.5 and a small ε₂.", "From 0.77 eV to 1.27 eV, ε₁ is negative for one polarisation and positive for another, and that is the widest of several such stretches. But to count as hyperbolic it has to be larger in size than ε₂ in both, and no such range is 0.05 eV wide. Within that stretch it comes nearest at 0.96 eV, where ε is 4.4 + 30i across c and −5.5 + 36i along c."]}, "run_times": {"this_property": ["r²SCAN single point with independent-particle optics (18 atoms, 200 k-points, 161 empty bands): 59 min on 4 vCPUs (AMD EPYC)."]}}